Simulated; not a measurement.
{"formula": "CaCu3Mn3RuO12", "space_group": "R-3", "property": "plasma frequency and Fermi velocity", "method": {"name": "r²SCAN+U (U = 3 eV on Cu and 1.7 eV on Mn)", "program": "The DFT code and BoltzTraP2 26.3.1", "known_error": "In our tests on 28 metals, its plasma frequencies missed the measured ones by 13% in the median and were mostly too high, most of all in the magnets Fe and FeSn, at 1.7 and 2.6 times the measured."}, "notes": ["BoltzTraP2 interpolated the bands from 226 irreducible k-points. The sums over the Fermi surface are at 300 K, without spin–orbit coupling. The plasma frequency is Drude's, unscreened. All electrons are taken to have one mean free path λ, which isn't calculated. Correlations that make electrons heavier are left out.", "These figures depend on the U, and this method can leave a real Mott insulator metallic.", "These are the figures of the magnetic order that is given, and can change much with that order.", "The remaining notes are on the crystal's structure and ground state.", "r²SCAN+U can choose the wrong magnetic order, or give one to a crystal that really has none."], "caution": "The crystal's structure or ground state is in some doubt; see the notes after the results.", "structure": {"cell": {"a": 10.331, "c": 6.317}, "sites": [["Ca", "3a", 0, 0, 0], ["Cu", "9e", 0.5, 0, 0], ["Mn", "9d", 0.5, 0, 0.5], ["Ru", "3b", 0, 0, 0.5], ["O", "18f", 0.0189, 0.1617, 0.6801], ["O", "18f", 0.0412, 0.2622, 0.082]], "relaxed_in": "r²SCAN+U (U = 3 eV on Cu and 1.7 eV on Mn)", "starting_structure": "a calculated one from the Materials Project"}, "values": {"plasma_frequency_eV": 1.85, "rms_fermi_velocity_1e5_m_per_s": 2.54, "resistivity_times_mean_free_path_1e-16_ohm_m2": 41.7, "lowest_plasma_frequency_eV": 1.83, "highest_plasma_frequency_eV": 1.89, "resistivity_times_mean_free_path_along_best_axis_1e-16_ohm_m2": 40.3, "resistivity_times_mean_free_path_along_worst_axis_1e-16_ohm_m2": 42.5, "spin_polarisation_of_current_percent": 58}, "ground_state": {"method": "r²SCAN+U", "program": "dft", "energy_above_hull_meV_per_atom": 15, "magnetic_order": "ferrimagnetic"}, "notes_on_the_results": {"notes": ["The plasma frequency is 1.83 eV in the ab plane and 1.89 along c, with a root mean square of 1.85.", "The resistivity times λ is 42.5 × 10⁻¹⁶ Ω m² in the ab plane and 40.3 along c, with a harmonic mean of 41.7.", "The mean plasma frequency is 1.64 eV for the majority spin and 0.85 eV for the minority spin, which add in squares. In these sums the two spins have 0.08 and 0.12 states per eV and atom, with root-mean-square velocities of 3.50 and 1.52 × 10⁵ m/s. With one relaxation time, the current's spin polarisation is 58%, in favour of the majority spin.", "The remaining notes are on the crystal's structure and ground state.", "The crystal comes out as a metal with its U, which suits insulators: a U favours moments, and an order of charges or orbitals that would open a gap can be missed.", "The ground state leaves out spin–orbit coupling, which is strong on Ru, and can change or remove the moments, and with them the order and any gap."]}, "run_times": {"this_property": ["r²SCAN+U single point with band energies, 3 runs (20 atoms, 8×8×8 k-mesh, spin-polarised): from 33 s (bands at 69 k-points) to 50 s (bands at 226 k-points) on 16 vCPUs (AMD EPYC), summing to 2.1 min.", "BoltzTraP2, band interpolation and Boltzmann transport, 2 runs (20 atoms, 8 bands): 5 s (69 irreducible k-points) and 5 s (226 irreducible k-points) on 4 vCPUs (AMD EPYC).", "Together these used 35 vCPU-minutes."]}}